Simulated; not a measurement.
{"formula": "La3Ag2Zn2Si4", "space_group": "Immm", "property": "optical response and colour of a metal", "method": {"name": "r²SCAN", "program": "dft", "known_error": "In our tests on 21 metals, its reflectance near 633 nm missed the measured one by 4 percentage points in the median, but by 19 to 28 in copper, TiN and AuAl₂, and in an earlier test by 38 in VN."}, "notes": ["The spectrum is that of independent particles, without local fields or spin–orbit coupling. The free electrons' damping isn't calculated, but taken as 0.1 eV. The transitions between bands are smeared by 0.1 eV, and their lifetimes, which would smooth peaks and dips, are left out.", "A reflectance is a flat surface's at normal incidence, and the colour is that of its mirror reflection in daylight. They and ε are means over polarisations. The film is free-standing and has that mean ε, and the sunlight is AM1.5G. The sphere is far smaller than the wavelength, and a value for a range is a mean over photon energy.", "r²SCAN misplaces the f levels of La, so the transitions from or to them are unreliable.", "The lowest plasmon is taken as the first energy at which ε₁ rises through zero with an ε₂ under 2, or under 5 if that zero is sharp. The strongest peak of energy loss can lie far higher. Over 8 eV ε₁ often grazes zero, so the plasmon can be many eV wide, and another zero could have counted. Its energy hasn't been tested against measurement."], "values": {"unscreened_plasma_energy_of_free_electrons_eV": 2.65, "least_unscreened_plasma_energy_over_polarisations_eV": 1.84, "polarisation_of_plasmon_and_onset": "along b", "lowest_plasmon_eV": 13.53, "interband_onset_eV": null, "reflectance_percent": {"450 nm": 50, "550 nm": 51, "633 nm": 50, "650 nm": 49}, "permittivity_at_633_nm": {"ε1": 8.0, "ε2": 21}, "interband_ε2": {"0.5 eV": 29, "0.75 eV": 27, "1 eV": 21, "1.25 eV": 21, "1.5 eV": 20, "2 eV": 21, "3 eV": 15, "5 eV": 8.1}, "colour_CIELAB": {"L*": 77, "a*": -1, "b*": 1, "C*": 1}, "sunlight_absorbed_by_an_opaque_piece_percent": 49, "daylight_through_a_10_nm_film_percent": 22, "width_of_hyperbolic_range_eV": 0.0, "absorption_of_a_small_sphere_in_water_um2_per_um3": {"400 to 700 nm": 13, "700 to 1350 nm": 5.0}, "mean_interband_ε2_from_800_to_2500_nm": 23}, "structure": {"cell": {"a": 4.268, "b": 4.345, "c": 25.279}, "sites": [["La", "2a", 0, 0, 0], ["La", "4j", 0.5, 0, 0.351], ["Ag", "4j", 0.5, 0, 0.0962], ["Zn", "4i", 0, 0, 0.2501], ["Si", "4i", 0, 0, 0.4528], ["Si", "4j", 0.5, 0, 0.1952]], "relaxed_in": "r²SCAN", "starting_structure": "a calculated one from the Open Quantum Materials Database"}, "ground_state": {"method": "r²SCAN", "program": "dft", "energy_above_hull_meV_per_atom": 46, "magnetic_order": "none"}, "notes_on_the_results": {"notes": ["The free electrons' plasma energy is 2.65 eV (2.9 along a, 3.0 along b and 1.8 along c). The plasmon is given for light polarised along b, where the crystal conducts best. That polarisation's ε₁ first rises through zero at 0.66 eV, but with an ε₂ of 25 that is too damped to count as a plasmon. The lowest zero that is sharp, or has little loss, is the plasmon at 13.53 eV.", "For light polarised along b, the ε₂ of the transitions between bands is already over 1 at 0.3 eV, the lowest energy that is looked at, so no onset is given. A clear window, in which it stays under 1 just above the plasmon, is looked for only where the plasmon lies under 5 eV.", "At 633 nm, depending on the polarisation, it reflects 46% along a, 49% along b and 54% along c, a contrast of 8 points.", "The absorption of a small sphere of it in water has no strong, clear peak between 0.5 and 5 eV, but rises to 65 μm² per μm³ by 5 eV. The sphere's plasmon needs ε₁ near −3.5 and a small ε₂.", "From 2.32 eV to 3.77 eV, ε₁ is negative for one polarisation and positive for another, and that is the widest of several such stretches. But to count as hyperbolic it has to be larger in size than ε₂ in both, and no such range is 0.05 eV wide. Within that stretch it comes nearest at 3.19 eV, where ε is 0.91 + 14i along a, −0.09 + 15i along b and −0.83 + 13i along c."]}, "run_times": {"this_property": ["r²SCAN single point with independent-particle optics (11 atoms, 240 k-points, 159 bands, k·p interpolation between the k-points): 5.3 min on 4 vCPUs (Intel Xeon)."]}}